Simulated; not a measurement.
{"series": "Wet etching by HF, with 1 further water molecule: Si–OSiH₃, with OH or OSiH₃ on the centre", "what_changes": "the number of OSiH₃ groups on the centre", "about": "These values are gathered from the members' own records, and the series may have further members that aren't given here. A pair of members is compared in the methods that have both. The methods disagree on it if two put it in opposite orders, each by more than any stated margin, and it's otherwise too close to tell if one is within that margin. Signs are counted likewise. A percentage is null where the mean size is within the margin. Agreement between methods doesn't show that they're right.", "quantities": [{"quantity": "the free-energy barrier at 25 °C, in kJ/mol, as the largest rise from the separate reactants, their complex or an intermediate", "methods_and_checks": ["Each cluster is a free molecule, whose name gives the bond that breaks after a dash, or as atoms 1 and 2 of its SMILES, and one step's rate isn't a film's etch rate. The functionals' values are def2-TZVPD single points by PySCF 2.15.1, in SMD water unless another continuum is named, on B3LYP-D4's structures, which a learned potential proposed, and with B3LYP-D4's vibrations. Any CCSD(T) is Psi4 1.11's DLPNO, with MP2's correction to the basis limit and ωB97M-V's solvation. The separate reactants are the cluster alone, and the etchant with its waters, each at 1 mol/L but for water, which is pure. Every method's barrier is along the path whose top is the lowest found by ωB97M-V, though it may start from a minimum beside that path, and every method's highest free energy is on that same path, which needn't be the lowest by the other methods. These calculations missed their check against measurements. ωB97M-V's barriers are 13 kJ/mol (17%) off on average for molecules in water, and order 49 of 53 clearly different pairs rightly, but its differences are about as far off as the measured ones are large. Against films' etch rates it's 27 kJ/mol (30%) off for Si, Ge and their compounds, and 44 (54%) too low for metals' oxides. It orders only 24 of 35 clear pairs of films rightly, and wrongly makes nitride faster than silica in dilute HF, and Ge slower than Si in H₂O₂."], "members": [{"member": "Si(OH)₃–OSiH₃", "note": "Associative.", "ωB97M-V": 73.0, "PBE0-D3(BJ)": 76.4, "r²SCAN-D4": 65.0, "LC-ωPBE-D3(BJ)": 78.0, "CCSD(T)": 82.2, "ωB97M-V in C-PCM": 80.8}, {"member": "Si(OSiH₃)(OH)₂–OSiH₃", "note": "Associative.", "ωB97M-V": 77.7, "PBE0-D3(BJ)": 82.7, "r²SCAN-D4": 70.0, "LC-ωPBE-D3(BJ)": 83.8, "CCSD(T)": 88.5, "ωB97M-V in C-PCM": 85.6}], "agreement": {"margin": 4.0, "all methods": {"on_each_member's_sign": {"agree": 2, "disagree": 0}, "on_each_pair's_order": {"agree": 1, "disagree": 0}}, "PBE0-D3(BJ) against ωB97M-V": {"on_each_member's_sign": {"agree": 2, "disagree": 0}, "on_each_pair's_order": {"agree": 1, "disagree": 0}, "mean_difference": 4.2, "mean_absolute_difference_as_percent_of_the_mean_size": 5.6, "mean_absolute_difference_in_changes_between_members_as_percent_of_their_mean_size": 34.0}, "r²SCAN-D4 against ωB97M-V": {"on_each_member's_sign": {"agree": 2, "disagree": 0}, "on_each_pair's_order": {"agree": 1, "disagree": 0}, "mean_difference": -7.85, "mean_absolute_difference_as_percent_of_the_mean_size": 10.4, "mean_absolute_difference_in_changes_between_members_as_percent_of_their_mean_size": 6.4}, "LC-ωPBE-D3(BJ) against ωB97M-V": {"on_each_member's_sign": {"agree": 2, "disagree": 0}, "on_each_pair's_order": {"agree": 1, "disagree": 0}, "mean_difference": 5.55, "mean_absolute_difference_as_percent_of_the_mean_size": 7.4, "mean_absolute_difference_in_changes_between_members_as_percent_of_their_mean_size": 23.4}, "CCSD(T) against ωB97M-V": {"on_each_member's_sign": {"agree": 2, "disagree": 0}, "on_each_pair's_order": {"agree": 1, "disagree": 0}, "mean_difference": 10.0, "mean_absolute_difference_as_percent_of_the_mean_size": 13.3, "mean_absolute_difference_in_changes_between_members_as_percent_of_their_mean_size": 34.0}, "ωB97M-V in C-PCM against ωB97M-V": {"on_each_member's_sign": {"agree": 2, "disagree": 0}, "on_each_pair's_order": {"agree": 1, "disagree": 0}, "mean_difference": 7.85, "mean_absolute_difference_as_percent_of_the_mean_size": 10.4, "mean_absolute_difference_in_changes_between_members_as_percent_of_their_mean_size": 2.1}}}, {"quantity": "the path's highest free energy above the separate reactants at 25 °C, in kJ/mol", "methods_and_checks": ["Each cluster is a free molecule, whose name gives the bond that breaks after a dash, or as atoms 1 and 2 of its SMILES, and one step's rate isn't a film's etch rate. The functionals' values are def2-TZVPD single points by PySCF 2.15.1, in SMD water unless another continuum is named, on B3LYP-D4's structures, which a learned potential proposed, and with B3LYP-D4's vibrations. Any CCSD(T) is Psi4 1.11's DLPNO, with MP2's correction to the basis limit and ωB97M-V's solvation. The separate reactants are the cluster alone, and the etchant with its waters, each at 1 mol/L but for water, which is pure. Every method's barrier is along the path whose top is the lowest found by ωB97M-V, though it may start from a minimum beside that path, and every method's highest free energy is on that same path, which needn't be the lowest by the other methods. These calculations missed their check against measurements. ωB97M-V's barriers are 13 kJ/mol (17%) off on average for molecules in water, and order 49 of 53 clearly different pairs rightly, but its differences are about as far off as the measured ones are large. Against films' etch rates it's 27 kJ/mol (30%) off for Si, Ge and their compounds, and 44 (54%) too low for metals' oxides. It orders only 24 of 35 clear pairs of films rightly, and wrongly makes nitride faster than silica in dilute HF, and Ge slower than Si in H₂O₂."], "members": [{"member": "Si(OH)₃–OSiH₃", "ωB97M-V": 73.0, "PBE0-D3(BJ)": 76.4, "r²SCAN-D4": 65.0, "LC-ωPBE-D3(BJ)": 78.0, "CCSD(T)": 82.2, "ωB97M-V in C-PCM": 80.8}, {"member": "Si(OSiH₃)(OH)₂–OSiH₃", "ωB97M-V": 77.7, "PBE0-D3(BJ)": 82.7, "r²SCAN-D4": 70.0, "LC-ωPBE-D3(BJ)": 83.8, "CCSD(T)": 88.5, "ωB97M-V in C-PCM": 85.6}], "agreement": {"margin": 4.0, "all methods": {"on_each_member's_sign": {"agree": 2, "disagree": 0}, "on_each_pair's_order": {"agree": 1, "disagree": 0}}, "PBE0-D3(BJ) against ωB97M-V": {"on_each_member's_sign": {"agree": 2, "disagree": 0}, "on_each_pair's_order": {"agree": 1, "disagree": 0}, "mean_difference": 4.2, "mean_absolute_difference_as_percent_of_the_mean_size": 5.6, "mean_absolute_difference_in_changes_between_members_as_percent_of_their_mean_size": 34.0}, "r²SCAN-D4 against ωB97M-V": {"on_each_member's_sign": {"agree": 2, "disagree": 0}, "on_each_pair's_order": {"agree": 1, "disagree": 0}, "mean_difference": -7.85, "mean_absolute_difference_as_percent_of_the_mean_size": 10.4, "mean_absolute_difference_in_changes_between_members_as_percent_of_their_mean_size": 6.4}, "LC-ωPBE-D3(BJ) against ωB97M-V": {"on_each_member's_sign": {"agree": 2, "disagree": 0}, "on_each_pair's_order": {"agree": 1, "disagree": 0}, "mean_difference": 5.55, "mean_absolute_difference_as_percent_of_the_mean_size": 7.4, "mean_absolute_difference_in_changes_between_members_as_percent_of_their_mean_size": 23.4}, "CCSD(T) against ωB97M-V": {"on_each_member's_sign": {"agree": 2, "disagree": 0}, "on_each_pair's_order": {"agree": 1, "disagree": 0}, "mean_difference": 10.0, "mean_absolute_difference_as_percent_of_the_mean_size": 13.3, "mean_absolute_difference_in_changes_between_members_as_percent_of_their_mean_size": 34.0}, "ωB97M-V in C-PCM against ωB97M-V": {"on_each_member's_sign": {"agree": 2, "disagree": 0}, "on_each_pair's_order": {"agree": 1, "disagree": 0}, "mean_difference": 7.85, "mean_absolute_difference_as_percent_of_the_mean_size": 10.4, "mean_absolute_difference_in_changes_between_members_as_percent_of_their_mean_size": 2.1}}}, {"quantity": "the free energy of the whole reaction with the neutral reagent, between separate molecules with no explicit water at 25 °C, in kJ/mol", "methods_and_checks": ["Each cluster is a free molecule, whose name gives the bond that breaks after a dash, or as atoms 1 and 2 of its SMILES, and one step's rate isn't a film's etch rate. The functionals' values are def2-TZVPD single points by PySCF 2.15.1, in SMD water unless another continuum is named, on B3LYP-D4's structures, which a learned potential proposed, and with B3LYP-D4's vibrations. Any CCSD(T) is Psi4 1.11's DLPNO, with MP2's correction to the basis limit and ωB97M-V's solvation. The separate reactants are the cluster alone, and the etchant with its waters, each at 1 mol/L but for water, which is pure.", "Against eight measured equilibria, ωB97M-V's net reactions are 28 kJ/mol (109%) too favourable for the four in which HF replaces a borate's OH, and 6 (47%) off on average for the rest.", "Against the NBS tables (Wagman et al., J. Phys. Chem. Ref. Data 11, Suppl. 2, 1982), ωB97M-V in SMD hydrates a lone HF 14 kJ/mol (43%) too weakly, and a water 4 kJ/mol (16%) too strongly, which by itself makes the side with HF too high."], "members": [{"member": "Si(OH)₃–OSiH₃", "ωB97M-V": -29.5, "PBE0-D3(BJ)": -27.8, "r²SCAN-D4": -32.4, "LC-ωPBE-D3(BJ)": -26.5, "CCSD(T)": -28.0, "ωB97M-V in C-PCM": -26.4}, {"member": "Si(OSiH₃)(OH)₂–OSiH₃", "ωB97M-V": -26.8, "PBE0-D3(BJ)": -24.6, "r²SCAN-D4": -29.7, "LC-ωPBE-D3(BJ)": -23.0, "CCSD(T)": -25.6, "ωB97M-V in C-PCM": -24.1}], "agreement": {"margin": 4.0, "all methods": {"on_each_member's_sign": {"agree": 2, "disagree": 0}, "on_each_pair's_order": {"agree": 0, "disagree": 0, "too_close_to_tell": 1}}, "PBE0-D3(BJ) against ωB97M-V": {"on_each_member's_sign": {"agree": 2, "disagree": 0}, "on_each_pair's_order": {"agree": 0, "disagree": 0, "too_close_to_tell": 1}, "mean_difference": 1.95, "mean_absolute_difference_as_percent_of_the_mean_size": 6.9, "mean_absolute_difference_in_changes_between_members_as_percent_of_their_mean_size": null}, "r²SCAN-D4 against ωB97M-V": {"on_each_member's_sign": {"agree": 2, "disagree": 0}, "on_each_pair's_order": {"agree": 0, "disagree": 0, "too_close_to_tell": 1}, "mean_difference": -2.9, "mean_absolute_difference_as_percent_of_the_mean_size": 10.3, "mean_absolute_difference_in_changes_between_members_as_percent_of_their_mean_size": null}, "LC-ωPBE-D3(BJ) against ωB97M-V": {"on_each_member's_sign": {"agree": 2, "disagree": 0}, "on_each_pair's_order": {"agree": 0, "disagree": 0, "too_close_to_tell": 1}, "mean_difference": 3.4, "mean_absolute_difference_as_percent_of_the_mean_size": 12.1, "mean_absolute_difference_in_changes_between_members_as_percent_of_their_mean_size": null}, "CCSD(T) against ωB97M-V": {"on_each_member's_sign": {"agree": 2, "disagree": 0}, "on_each_pair's_order": {"agree": 0, "disagree": 0, "too_close_to_tell": 1}, "mean_difference": 1.35, "mean_absolute_difference_as_percent_of_the_mean_size": 4.8, "mean_absolute_difference_in_changes_between_members_as_percent_of_their_mean_size": null}, "ωB97M-V in C-PCM against ωB97M-V": {"on_each_member's_sign": {"agree": 2, "disagree": 0}, "on_each_pair's_order": {"agree": 0, "disagree": 0, "too_close_to_tell": 1}, "mean_difference": 2.9, "mean_absolute_difference_as_percent_of_the_mean_size": 10.3, "mean_absolute_difference_in_changes_between_members_as_percent_of_their_mean_size": null}}}]}